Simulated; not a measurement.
{"formula": "Cd4TeSe3", "space_group": "R3m", "property": "point defect", "of": {"defect": "Li on Cd's site", "site": ["Cd", "3a", 0, 0, 0.747]}, "method": {"name": "HSE06 supercell at one k-point, with the atoms held where r²SCAN+rVV10 left them after a search in PBEsol, and corrected for its size", "program": "VASP 6.6.1, with our DFT code for the band gap and the permittivities, and pydefect 0.10.1 for the correction", "known_error": "Only two deep acceptors' levels were checked, which were 0.06 and 0.13 eV deeper than measured."}, "notes": ["Only the nearest neighbours are listed, so longer bonds may be left out.", "A shallow level's depth isn't the hybrid's own, since the model takes its mass and permittivity from the study in r²SCAN.", "The remaining notes are on the crystal's structure and ground state.", "The ground state's two gaps alone don't show whether spin–orbit coupling has inverted the bands.", "With spin–orbit coupling a gap in r²SCAN+rVV10 is usually too narrow, unless the bands are inverted, so it needn't be nearer the real one than the gap without."], "caution": "Some of these results are doubtful; see the notes after them.", "structure": {"cell": {"a": 4.388, "c": 42.991}, "sites": [["Cd", "3a", 0, 0, 0], ["Cd", "3a", 0, 0, 0.2419], ["Cd", "3a", 0, 0, 0.4943], ["Cd", "3a", 0, 0, 0.747], ["Te", "3a", 0, 0, 0.3074], ["Se", "3a", 0, 0, 0.0612], ["Se", "3a", 0, 0, 0.5559], ["Se", "3a", 0, 0, 0.8085]], "relaxed_in": "r²SCAN+rVV10", "starting_structure": "a calculated one from the Alexandria database"}, "values": {"host_band_gap_eV": 0.92, "stable_charges": [0, -1], "transition_levels": [{"charges": "0/-1", "above_valence_band_eV": 0.09, "below_conduction_band_eV": 0.83, "kind": "shallow acceptor"}]}, "ground_state": {"method": "r²SCAN+rVV10", "program": "our DFT code", "energy_above_hull_meV_per_atom": 14, "magnetic_order": "none"}, "notes_on_the_results": {"notes": ["Charges from +1 to −1 were calculated, in a supercell of 56 atoms whose images lie 11.6 Å apart. There, at one mean-value k-point, away from Γ, VASP relaxed ten defect structures with PBEsol, and then, with r²SCAN+rVV10, the best at each charge that the defect held. A relaxation stops, often at its first step in the second functional, once it is predicted to gain under 4 meV more in the first or 8 meV in the second, and that gain is counted. One that runs out of steps may have up to 50 meV left. The size correction (after Kumagai and Oba) uses a static permittivity of 9.8 to 10.0 by axis, from our DFT code's perturbation theory with r²SCAN. That functional gives this crystal a direct gap of only 0.53 eV, so the permittivity is a rough one, from a coarse k-mesh that avoids the points of high symmetry. Of three sites it is on the one that is lowest at a charge of −1, by 0.02 and 0.16 eV in PBEsol. Its other charges were started only there, and on another site its levels may differ. Of the four sites that Cd has, only three were calculated.", "VASP then ran HSE06 on two of the defect's structures and on the perfect cell, with the atoms held. Those are the states that were stable in r²SCAN or might become so, and the hybrid hasn't tested any other charge. The valence-band top is the perfect cell's highest level, moved by r²SCAN's step from its k-point to the true top, and the gap of 0.9 eV is HSE06's by our DFT code. These values leave out spin–orbit coupling, which narrows the ground state's gap by 0.26 eV.", "As the Fermi level rises through the gap, the defect's charge goes from 0 to −1. (0/−1) is shallow: no deeper state of its hole was found, and a hydrogen-like model with a calculated band mass of 0.62 free-electron masses binds it by roughly 0.085 eV. No positive state was found to be stable in the gap.", "Counting from the valence-band top, the study from r²SCAN+rVV10's energies, in the same gap, has (0/−1) shallow, about 0.085 eV from the valence-band top by a hydrogen-like model.", "At a charge of −1, it has 4 Se at 2.55 to 2.59 Å, where Cd had 4 Se at 2.66 Å.", "In HSE06 some of the charge is in a band at a charge of 0, so that state is left out.", "These further numbers aren't settled. A state at a charge of 0 isn't counted, since some of the charge is in a band. If it is counted, then by HSE06's own states, at 0 and −1, (0/−1) lies 0.05 eV above the valence-band top. The energy of so spread a hole depends on the cell. At its one k-point, the perfect crystal's highest filled level lies 0.17 eV below the valence-band top, and the hole gains up to 0.08 eV by exchange with itself.", "The remaining notes are on the crystal's structure and ground state.", "Another structure of this formula, one from the Materials Project in space group Pmm2, lies 6 meV per atom below the crystal.", "In r²SCAN+rVV10, a gap as narrow as this crystal's is often half the real one, or less."]}, "run_times": {"this_property": ["Our DFT code, r²SCAN single point, 2 runs (8 atoms): 10 s (49 k-points) and 12 s (196 k-points) on 4 vCPUs (AMD EPYC).", "Our DFT code, r²SCAN single point with band energies, 3 runs (8 atoms): from 11 s (100 k-points, bands at 4 k-points) to 22 s (98 k-points, bands at 59 k-points) on 4 vCPUs (AMD EPYC), summing to 45 s.", "Our DFT code, HSE06 single point (8 atoms, 100 k-points): 40 min on 16 vCPUs (AMD EPYC).", "Our DFT code, r²SCAN DFPT permittivity and Born charges with their ground state (8 atoms, 49 k-points): 7.3 min on 4 vCPUs (AMD EPYC).", "Our DFT code, r²SCAN DFPT Γ-point phonons with their ground state (8 atoms, 49 k-points): 9.7 min on 16 vCPUs (AMD EPYC).", "pydefect, finite-size charge corrections, 10 runs: 2 to 4 s each on 4 vCPUs, summing to 29 s.", "Its runs, timed or not, include those on the perfect crystal, and the semilocal search for the defect's structures."]}}